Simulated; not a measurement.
{"formula": "Y2Zr8O19", "space_group": "P-4m2", "property": "surface energy and band edges", "of": {"face": "(1 0 2)", "terminations": ["O, with ZrO at 0.27 Å, O at 0.52 Å and ZrO at 0.64 Å beneath it as cut", "YO, with ZrO2 at 0.29 Å beneath it as cut"]}, "method": {"name": "r²SCAN on a slab", "program": "dft"}, "notes": ["The cut breaks 16.3 Zr–O (2.10 to 2.35 Å) and 3.1 Y–O (2.08 to 2.37 Å) bonds per nm², for the two new faces together.", "The slab's two sides differ, so its energy and stress are their means, and any pair of numbers is in the order of the terminations.", "The slab is bare and stoichiometric. A learned potential (PET-OMat) chose its cut.", "The remaining notes are on the crystal's structure and ground state.", "The gap in r²SCAN is typically 20 to 30% too narrow, by our tests."], "caution": "Some of these results are doubtful; see the notes after them.", "values": {"mean_surface_energy_J_per_m2": null, "ionisation_energy_eV": null, "electron_affinity_eV": null}, "structure": {"cell": {"a": 3.623, "c": 26.03}, "sites": [["Y", "2g", 0, 0.5, 0.4415], ["Zr", "2g", 0, 0.5, 0.0488], ["Zr", "2g", 0, 0.5, 0.2454], ["Zr", "2g", 0, 0.5, 0.6555], ["Zr", "2g", 0, 0.5, 0.8532], ["O", "1a", 0, 0, 0], ["O", "1b", 0.5, 0.5, 0], ["O", "1c", 0.5, 0.5, 0.5], ["O", "2e", 0, 0, 0.1017], ["O", "2e", 0, 0, 0.2028], ["O", "2e", 0, 0, 0.3031], ["O", "2e", 0, 0, 0.4022], ["O", "2f", 0.5, 0.5, 0.0942], ["O", "2f", 0.5, 0.5, 0.1898], ["O", "2f", 0.5, 0.5, 0.287], ["O", "2f", 0.5, 0.5, 0.3855]], "relaxed_in": "r²SCAN", "starting_structure": "a calculated one from the Alexandria database", "slab": {"atoms": 145, "thickness_A": 17.5, "surface_cell": {"a": 3.62, "b": 27.02, "gamma": 90.0}}}, "ground_state": {"method": "r²SCAN", "program": "dft", "energy_above_hull_meV_per_atom": 103, "magnetic_order": "none"}, "notes_on_the_results": {"notes": ["As cut, the slab has an electric field inside, from a polar cut or from charge that passes between its sides, and it wasn't relaxed. Another termination of this face needn't have one. Such a field tilts a slab's levels, and makes its energy depend on its thickness. So its figures are unreliable, and none is given as a value."], "on_the_method": {"known_error": "None applies, since it gives no value."}}, "run_times": {"this_property": ["The learned potential PET-OMat, first guess at the structure, which DFT may not use (29 atoms): 10 s on 4 vCPUs (AMD EPYC).", "The learned potential PET-OMat, screening and relaxations of candidate slabs, 6 runs: from 2.0 min (at most 128 atoms, 1 face) to 11 min (at most 200 atoms, 6 faces) on 16 vCPUs (AMD EPYC), summing to 31 min.", "r²SCAN single point, 18 runs: from 17 s (58 atoms, 36 k-points, cell with vacuum) to 14 min (145 atoms, 45 k-points, cell with vacuum) on 16 vCPUs, summing to 64 min.", "r²SCAN single point, 9 runs (29 atoms): from 9 s (16 k-points, cell with vacuum) to 44 s (36 k-points, cell with vacuum) on 4 vCPUs, summing to 3.5 min.", "r²SCAN relaxation in a fixed cell, 4 runs (25 k-points, cell with vacuum): from 18 s (58 atoms, 5 steps) to 38 s (29 atoms, 6 steps) on 16 vCPUs, summing to 1.9 min.", "r²SCAN single point with band energies, 2 runs (58 atoms, 36 k-points, bands at 39 k-points, cell with vacuum): 33 to 34 s each on 16 vCPUs (AMD EPYC).", "r²SCAN single point with band energies, 2 runs (29 atoms, bands at 1 k-point): 19 s (32 k-points) and 21 s (49 k-points) on 4 vCPUs (Intel Xeon).", "HSE06 single point with band energies (29 atoms, 49 k-points, bands at 4 k-points): 81 s on 16 vCPUs (Intel Xeon).", "HSE06 single point, 2 runs (29 atoms, 16 k-points, cell with vacuum): 28 to 51 s each on 16 vCPUs.", "Together these used 27 vCPU-hours.", "These runs were for 7 cuts of its faces together."]}}